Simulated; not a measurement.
{"formula": "Cs3NaOs2O8", "space_group": "P-3m1", "property": "relaxed structure and formation energy", "method": {"name": "r²SCAN", "program": "dft", "known_error": "On oxides and halides in our tests, it missed measured formation enthalpies by 0.07 eV per atom and volumes by 1% on average. Its competing phases and elements may have used any of our builds. Put on one zero, their energies agreed within 0.13 meV per atom in nine of ten, but about one magnetic run in fifty ended in another state."}, "notes": ["A learned potential took the relaxation's first steps, and DFT finished it. No distortion of lower symmetry was looked for, except any that an order of spins or orbitals brings, so the crystal may be unstable against one.", "The values with spin–orbit coupling rest on a further run, with no atom moved and the spins started along c. All the others leave it out.", "The hull is built from a list of measured and predicted phases of these elements, in the same method. Most of those were relaxed by a learned potential and then loosely by DFT, which in a few left the potential's cell as it was.", "In our tests the cohesive energies of 22 transition metals missed by 0.4 eV per atom on average, and a compound carries its elements' errors in proportion.", "A label such as Cs1 counts that element's sites, in the structure's order.", "The formation energy is relative to bcc Cs, bcc Na, hcp Os and O₂ molecules.", "Our list of phases has no other structure of this formula, so none was compared.", "Its gap is called direct or indirect in the zone of the magnetic cell, which is twice as large as the crystal's primitive cell and folds its bands.", "With spin–orbit coupling a gap in r²SCAN is usually too narrow, so it needn't be nearer the real one than the gap without.", "The magnetic orders were compared without spin–orbit coupling, which is strong on Os, and can change which is lowest.", "r²SCAN can choose the wrong magnetic order, or give one to a crystal that really has none."], "caution": "Some of these results are doubtful; see the notes after them.", "values": {"formation_energy_eV_per_atom": -1.505, "energy_above_hull_meV_per_atom": 38, "cohesive_energy_eV_per_atom": 4.51, "band_gap_eV": 1.27, "gap_is_direct": false, "least_direct_gap_eV": 1.32, "density_g_per_cm3": 5.43, "volume_Å3_per_atom": 20.32, "magnetic_order": "antiferromagnetic", "kind_of_order_is_decided_in_this_method": true, "net_moment_μB_per_formula_unit": 0.0, "formation_energy_with_spin_orbit_eV_per_atom": -1.507, "band_gap_with_spin_orbit_eV": 1.15, "dimensions_of_bonding": 3, "is_polar": false, "nearest_neighbours_Å": {"Os–O": 1.77, "Na–O": 2.51, "Cs–O": 2.93}, "neighbours": {"Cs1": "12 O (6 at 3.25 and 6 at 3.63 Å)", "Cs2": "10 O (1 at 2.93, 6 at 3.16 and 3 at 3.35 Å)", "Na": "6 O at 2.51 Å [NaO₆ octahedron, angles 85 to 95°]", "Os": "4 O (1 at 1.77 and 3 at 1.81 Å) [OsO₄ tetrahedron, angles 106 to 113°]", "O1": "1 Os at 1.77 Å and 4 Cs (1 at 2.93 and 3 at 3.63 Å)", "O2": "1 Os at 1.81 Å, 1 Na at 2.51 Å and 4 Cs (2 at 3.16, 1 at 3.25 and 1 at 3.35 Å)"}, "shortest_distances_of_other_pairs_Å": {"Cs–Os": 3.61, "Cs–Na": 3.87}, "lowest_mixture_of_other_formulas": [{"formula": "Cs2OsO4", "space_group": "Pnma", "share_of_atoms": 0.6, "formation_energy_eV_per_atom": -1.543, "structure_is_from": "our own calculations"}, {"formula": "Cs3NaOs2O9", "space_group": "P6_3/mmc", "share_of_atoms": 0.214, "formation_energy_eV_per_atom": -1.546, "structure_is_by_analogy": true}, {"formula": "Na3OsO4", "space_group": "P2/c", "share_of_atoms": 0.114, "formation_energy_eV_per_atom": -1.6, "structure_is_by_analogy": true}, {"formula": "NaOsO3", "space_group": "P2_1/m", "share_of_atoms": 0.071, "formation_energy_eV_per_atom": -1.445, "structure_is_from": "our own calculations"}], "energy_above_that_mixture_meV_per_atom": 38}, "structure": {"cell": {"a": 6.291, "c": 8.303}, "sites": [["Cs", "1a", 0, 0, 0], ["Cs", "2d", "1/3", "2/3", 0.3386], ["Na", "1b", 0, 0, 0.5], ["Os", "2d", "1/3", "2/3", 0.7731], ["O", "2d", "1/3", "2/3", 0.9858], ["O", "6i", 0.1807, 0.8193, 0.6883]], "relaxed_in": "r²SCAN", "before_relaxation": {"source": "a calculated one, made by putting other elements into a structure from the Materials Project or the Crystallography Open Database and relaxing it with the learned potential PET-OMat", "space_group": "P-3m1", "cell": {"a": 6.45, "c": 8.455}, "sites": [["Cs", "1a", 0, 0, 0], ["Cs", "2d", "1/3", "2/3", 0.3326], ["Na", "1b", 0, 0, 0.5], ["Os", "2d", "1/3", "2/3", 0.7706], ["O", "2d", "1/3", "2/3", 0.9821], ["O", "6i", 0.1821, 0.8179, 0.6878]]}}, "notes_on_the_results": {"notes": ["Through its 6 O, Na shares corners with 6 Os. Through its 4 O, Os shares corners with 3 Na. That count leaves out Cs.", "Without a U, the gap in r²SCAN of a compound with moments on an open d shell can be several times too narrow."]}, "run_times": {"relaxation_and_ground_state": ["The learned potential PET-MAD, first guess at the structure, which DFT may not use (14 atoms): 9 s on 4 vCPUs (Intel Xeon).", "r²SCAN single point, 6 runs (14 atoms): from 5 s (36 k-points, light settings) to 32 s (144 k-points, spin-polarised) on 4 vCPUs (Intel Xeon), summing to 91 s.", "r²SCAN single point, 7 runs (28 atoms, spin-polarised): from 9 s (32 k-points, light settings) to 22 s (72 k-points) on 16 vCPUs (Intel Xeon), summing to 1.9 min.", "r²SCAN relaxation (14 atoms, 36 k-points, spin-polarised, 5 steps): 11 s on 16 vCPUs (Intel Xeon).", "r²SCAN single point with band energies, 3 runs (28 atoms, spin-polarised): from 17 s (12 k-points, bands at 12 k-points) to 79 s (72 k-points, bands at 67 k-points) on 16 vCPUs, summing to 2.1 min.", "r²SCAN+SOC single point with band energies, 2 runs (28 atoms, 12 k-points): 30 s (with a search for the band edges over many further k-points) and 49 s (bands at 12 k-points) on 16 vCPUs.", "Together these used 94 vCPU-minutes."]}}